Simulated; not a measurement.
{"formula": "ThRu2", "space_group": "Fd-3m", "property": "Mössbauer parameters", "of": {"nucleus": "99Ru"}, "method": {"name": "r²SCAN", "program": "dft", "known_error": "In our tests its isomer shifts missed 11 measured ones by 0.06 mm/s on average, of a range of 1.9."}, "notes": ["The parameters are for atoms at rest. Velocities are for the γ ray of 89.4 keV. The coupling is eQVzz, for the excited level's tabulated quadrupole moment Q of +231 mb (Stone, IAEA, INDC(NDS)-0833, 2021).", "The hyperfine field rests on the calculated magnetic order, leaves out its orbital and dipolar parts, which can be as large, and isn't given as a value. In our tests on two oxides, with parallel spins, it was 0.9 and 2.9 times the measured one.", "The isomer shift is against Ru metal, from the density at the nucleus by a straight line that is fitted to the measured shifts of 11 sites. Four of those are complex ions, which we calculated in salts of our own choice. We haven't compared this nucleus's calculated couplings with measured ones.", "Spin–orbit coupling is left out, which can move the gradients at and beside Th. In our tests it moved some heavy elements' by next to nothing, and Bi's in Bi₂Se₃ by over half.", "The gradients are those of the magnetic state, whose order, uneven filling of the orbitals or slight distortion can give a site a gradient or an asymmetry that the structure's symmetry forbids.", "A range runs over a site's atoms, which the magnetic state makes differ.", "The remaining notes are on the crystal's structure and ground state.", "The magnetic orders were compared without spin–orbit coupling, which is strong on Ru, and can change which is lowest."], "caution": "The crystal's structure or ground state is in some doubt; see the notes after the results.", "structure": {"origin_choice": 2, "cell": {"a": 7.638}, "sites": [["Th", "8a", 0.125, 0.125, 0.125], ["Ru", "16d", 0.5, 0.5, 0.5]], "relaxed_in": "r²SCAN", "starting_structure": "a measured one from the Crystallography Open Database"}, "values": {"sites": {"Ru": {"isomer_shift_mm_per_s": {"from": 0.08, "to": 0.09}, "quadrupole_coupling_mm_per_s": {"from": -0.56, "to": -0.53}, "Vzz_1e21_V_per_m2": {"from": -7.22, "to": -6.82}, "asymmetry": 0.0, "Vzz_axis": "along ⟨111⟩", "contact_hyperfine_field_T": null}}}, "ground_state": {"method": "r²SCAN", "program": "dft", "energy_above_hull_meV_per_atom": 59, "magnetic_order": "ferrimagnetic", "kind_of_order_is_decided_in_this_method": false}, "notes_on_the_results": {"notes": ["At Ru the calculation gives a contact hyperfine field of −7.7 to +4.1 T, counted as positive along the crystal's net spin moment.", "By Löwdin's projections, Ru's d orbitals hold 7.26 electrons, and dxy + dx²−y² − (dxz + dyz)/2 − dz² is +0.20, with z along the axis of Vzz. These counts move charge from anions to cations, so they compare only between sites with like neighbours, and to about 0.03 electron. A positive imbalance makes Vzz more positive, but uneven p orbitals, which aren't counted, often outweigh it.", "The remaining notes are on the crystal's structure and ground state.", "The magnetic order is undecided, since the lowest states are too close to rank with confidence. DFT often gives a metal weak moments that the real one lacks, so this one's may not be real.", "In its magnetic order, a distortion strains the crystal by up to 0.8%, which is averaged out in the structure that is given."]}, "run_times": {"this_property": ["r²SCAN single point with electric field gradients, 2 runs (12 atoms, spin-polarised): 33 s (500 k-points) and 96 s (864 k-points) on 16 vCPUs (AMD EPYC).", "r²SCAN single point (12 atoms, 512 k-points, spin-polarised): 56 s on 16 vCPUs (AMD EPYC).", "Together these used 49 vCPU-minutes."]}}